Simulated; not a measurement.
{"formula": "Ba4Pd3Au", "space_group": "Pmm2", "property": "optical response and colour of a metal", "method": {"name": "r²SCAN", "program": "dft", "known_error": "In our tests on 21 metals, its reflectance near 633 nm missed the measured one by 4 percentage points in the median, but by 19 to 28 in copper, TiN and AuAl₂, and in an earlier test by 38 in VN."}, "notes": ["The spectrum is that of independent particles, without local fields or spin–orbit coupling. The free electrons' damping isn't calculated, but taken as 0.1 eV. The transitions between bands are smeared by 0.1 eV, and their lifetimes, which would smooth peaks and dips, are left out.", "A reflectance is a flat surface's at normal incidence, and the colour is that of its mirror reflection in daylight. They and ε are means over polarisations. The film is free-standing and has that mean ε, and the sunlight is AM1.5G. The sphere is far smaller than the wavelength, and a value for a range is a mean over photon energy.", "The lowest plasmon is taken as the first energy at which ε₁ rises through zero with an ε₂ under 2, or under 5 if that zero is sharp. The strongest peak of energy loss can lie far higher. Over 8 eV ε₁ often grazes zero, so the plasmon can be many eV wide, and another zero could have counted. Its energy hasn't been tested against measurement."], "values": {"unscreened_plasma_energy_of_free_electrons_eV": 2.79, "least_unscreened_plasma_energy_over_polarisations_eV": 2.55, "polarisation_of_plasmon_and_onset": "along b", "lowest_plasmon_eV": 8.02, "interband_onset_eV": null, "reflectance_percent": {"450 nm": 42, "550 nm": 42, "633 nm": 42, "650 nm": 42}, "permittivity_at_633_nm": {"ε1": 2.7, "ε2": 12}, "interband_ε2": {"0.5 eV": 25, "0.75 eV": 15, "1 eV": 16, "1.25 eV": 15, "1.5 eV": 15, "2 eV": 12, "3 eV": 9.8, "5 eV": 4.0}, "colour_CIELAB": {"L*": 71, "a*": 1, "b*": 1, "C*": 1}, "sunlight_absorbed_by_an_opaque_piece_percent": 55, "daylight_through_a_10_nm_film_percent": 38, "width_of_hyperbolic_range_eV": 0.0, "absorption_of_a_small_sphere_in_water_um2_per_um3": {"400 to 700 nm": 20, "700 to 1350 nm": 7.6}, "mean_interband_ε2_from_800_to_2500_nm": 16}, "structure": {"cell": {"a": 4.433, "b": 4.766, "c": 11.913}, "sites": [["Ba", "1a", 0, 0, 0], ["Ba", "1b", 0, 0.5, 0.2825], ["Ba", "1c", 0.5, 0, 0.5047], ["Ba", "1d", 0.5, 0.5, 0.7692], ["Pd", "1a", 0, 0, 0.7109], ["Pd", "1b", 0, 0.5, 0.5658], ["Pd", "1c", 0.5, 0, 0.2086], ["Au", "1d", 0.5, 0.5, 0.0675]], "relaxed_in": "r²SCAN", "starting_structure": "a calculated one from the Alexandria database"}, "ground_state": {"method": "r²SCAN", "program": "dft", "energy_above_hull_meV_per_atom": 3, "magnetic_order": "none"}, "notes_on_the_results": {"notes": ["The free electrons' plasma energy is 2.79 eV (2.8 along a, 3.0 along b and 2.5 along c). The plasmon is given for light polarised along b, where the crystal conducts best. That polarisation's ε₁ first rises through zero at 0.92 eV, but with an ε₂ of 22 that is too damped to count as a plasmon. The lowest zero that is sharp, or has little loss, is the plasmon at 8.02 eV. By axis, the lowest plasmons are: none under 8 eV (a zero at 0.77 eV is too damped) along a, none under 8 eV (a zero at 0.92 eV is too damped) along b and 7.82 eV (a zero at 0.64 eV is too damped) along c.", "For light polarised along b, the ε₂ of the transitions between bands is already over 1 at 0.3 eV, the lowest energy that is looked at, so no onset is given. A clear window, in which it stays under 1 just above the plasmon, is looked for only where the plasmon lies under 5 eV.", "At 633 nm, by axis, ε is 4.6 + 9.6i along a, −1.6 + 13i along b and 5.0 + 13i along c. Depending on the polarisation, it reflects 36% along a, 50% along b and 42% along c, a contrast of 14 points.", "The absorption of a small sphere of it in water has no strong, clear peak between 0.5 and 5 eV, but rises to 101 μm² per μm³ by 5 eV. The sphere's plasmon needs ε₁ near −3.5 and a small ε₂.", "From 1.43 eV to 3.20 eV, ε₁ is negative for one polarisation and positive for another, and that is the widest of several such stretches. But to count as hyperbolic it has to be larger in size than ε₂ in both, and no such range is 0.05 eV wide. Within that stretch it comes nearest at 2.24 eV, where ε is 4.4 + 10i along a, −3.4 + 11i along b and 3.3 + 11i along c."]}, "run_times": {"this_property": ["r²SCAN single point with independent-particle optics (8 atoms, 240 k-points, 120-point k-mesh for the optics, 161 bands, k·p interpolation between the k-points): 2.3 min on 4 vCPUs (AMD EPYC)."]}}